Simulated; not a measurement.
{"formula": "C16H9MnO6", "space_group": "P-1", "property": "refractive index and optical absorption", "method": {"name": "r²SCAN+rVV10 by independent particles, moved to HSE06's gap, without excitons, local fields, phonons or spin–orbit coupling", "program": "dft", "known_error": "In our tests on three crystals of molecules or rare-gas atoms the refractive index was 6 to 9% too high, partly because their relaxed cells are denser than the measured ones."}, "notes": ["The onsets rest on HSE06's gap, which is too narrow in such crystals, and leave out excitons, which lower a real edge and so take back much of that error, or reverse it. In our two tests, that gap lay 0.3 and 0.4 eV above the measured edge of absorption.", "Coordinates of k are in the reciprocal axes of the conventional cell.", "The remaining notes are on the crystal's structure and ground state.", "In a crystal of molecules, the gap in r²SCAN+rVV10 was typically 35 to 45% narrower than by G₀W₀ in our tests."], "structure": {"cell": {"a": 6.282, "b": 6.741, "c": 17.87, "alpha": 88.43, "beta": 97.85, "gamma": 115.27}, "sites": [["Mn", "2i", 0.03, 0.3174, 0.1393], ["H", "2i", 0.0054, 0.8261, 0.3318], ["H", "2i", 0.0976, 0.3956, 0.4877], ["H", "2i", 0.1706, 0.1584, 0.8554], ["H", "2i", 0.1993, 0.1387, 0.5783], ["H", "2i", 0.326, 0.9427, 0.7682], ["H", "2i", 0.3039, 0.0639, 0.1546], ["H", "2i", 0.3201, 0.1638, 0.3995], ["H", "2i", 0.4455, 0.4128, 0.2467], ["H", "2i", 0.4905, 0.5253, 0.3581], ["C", "2i", 0.0218, 0.4587, 0.3008], ["C", "2i", 0.02, 0.251, 0.0432], ["C", "2i", 0.0619, 1.0116, 0.8211], ["C", "2i", 0.0561, 0.292, 0.2586], ["C", "2i", 0.1442, 0.8987, 0.7759], ["C", "2i", 0.1809, 0.8369, 0.3514], ["C", "2i", 0.1904, 0.1069, 0.1843], ["C", "2i", 0.2133, 0.6129, 0.8826], ["C", "2i", 0.2267, 0.6558, 0.3381], ["C", "2i", 0.233, 0.7596, 0.5499], ["C", "2i", 0.2448, 0.5874, 0.1279], ["C", "2i", 0.2639, 0.2927, 0.2329], ["C", "2i", 0.3558, 0.0247, 0.3883], ["C", "2i", 0.3719, 0.1452, 0.5997], ["C", "2i", 0.4181, 0.9645, 0.588], ["C", "2i", 0.4515, 0.6653, 0.3637], ["O", "2i", 0.017, 0.7489, 0.5396], ["O", "2i", 0.0171, 0.2135, 0.9805], ["O", "2i", 0.1816, 0.5643, 0.6959], ["O", "2i", 0.2817, 0.6121, 0.53], ["O", "2i", 0.3718, 0.568, 0.8952], ["O", "2i", 0.3905, 0.7616, 0.122]], "relaxed_in": "r²SCAN+rVV10", "starting_structure": "a measured one from the Crystallography Open Database"}, "values": {"refractive_index_at_long_wavelengths": 1.84, "electronic_permittivity": 3.38, "refractive_index_at_589_nm": 1.9, "refractive_index_at_589_nm_by_polarisation": {"at 32° from c": 1.78, "at 16° from a": 1.91, "at 52° from b": 2.0}, "birefringence_at_long_wavelengths": 0.189, "birefringence_at_589_nm": 0.215, "abbe_number": 18, "onset_of_direct_absorption_at_1_per_μm_eV": 3.59, "onset_above_band_gap_eV": 0.05, "onset_of_direct_absorption_at_10_per_μm_eV": 3.68, "direct_absorption_at_589_nm_per_μm": 0, "efficiency_of_an_ideal_solar_cell_0.5_μm_thick_by_direct_absorption_percent": 0.9}, "ground_state": {"method": "r²SCAN+rVV10", "program": "dft", "energy_above_hull_meV_per_atom": 278, "magnetic_order": "none"}, "notes_on_the_results": {"notes": ["Every transition is moved up by 1.02 eV, which makes the least direct gap 3.59 eV, as in HSE06. The band gap in HSE06 is 3.54 eV, and without phonons nothing is absorbed between the two.", "The transition across r²SCAN+rVV10's least direct gap, at a point near k = (0.29, −0.33, 0.33), is weak: its Kane energy 2|p|²/m is 0.04 eV, as a mean over polarisations. That is summed over the 2 transitions within about 0.03 eV of the lowest. The first transition at that point whose mean Kane energy is 1 eV or more lies 0.87 eV higher. But absorption is strong just above that gap, so the transition across the least direct gap doesn't describe the edge.", "Some polarisation reaches 1 per μm at 3.59 eV, and at 4.22 eV all of them do, a spread of 0.63 eV. The first polarisation lies at 26° from c and the last at 28° from a, 64° apart. In between, the strongest absorption falls back to 0.98 per μm, at 4.12 eV.", "Up to 11 eV, the mean ε₂, smoothed by 0.1 eV, has 6 peaks, of which the lowest in energy and the most prominent are 1.1 at 3.8 eV, 2.6 at 4.9 eV, 2.6 at 5.3 eV and 6.5 at 6.4 eV.", "The remaining notes are on the crystal's structure and ground state.", "Its volume ends 8% smaller than in the measured structure from which it began. The calculation leaves out thermal and zero-point expansion."]}, "run_times": {"this_property": ["HSE06 single point with band energies (64 atoms, 16 k-points, bands at 6 k-points): 38 s on 32 vCPUs (Intel Xeon).", "r²SCAN+rVV10 single point with independent-particle optics (64 atoms, 32 k-points, 16-point k-mesh for the optics, 294 bands, k·p interpolation between the k-points): 42 s on 16 vCPUs (AMD EPYC).", "r²SCAN+rVV10 single point with independent-particle optics (64 atoms, 32 k-points, 1 k-point for the optics, 101 empty bands): 42 s on 16 vCPUs (AMD EPYC).", "Together these used 43 vCPU-minutes."]}}